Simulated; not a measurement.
{"formula": "HgAl2Te3S", "space_group": "P1", "property": "relaxed structure and formation energy", "method": {"name": "r²SCAN+rVV10", "program": "dft"}, "notes": ["A learned potential took the relaxation's first steps, and DFT finished it. No distortion of lower symmetry was looked for, except any that an order of spins or orbitals brings, so the crystal may be unstable against one.", "The values with spin–orbit coupling rest on a further run, with no atom moved. All the others leave it out.", "The hull is built from a list of measured and predicted phases of these elements, in the same method. Most of those were relaxed by a learned potential and then loosely by DFT, which in a few left the potential's cell as it was.", "A label such as Al1 counts that element's sites, in the structure's order.", "Our list of phases has no other structure of this formula, so none was compared.", "The gap in r²SCAN+rVV10 is typically 20 to 30% too narrow, by our tests.", "With spin–orbit coupling a gap in r²SCAN+rVV10 is usually too narrow, so it needn't be nearer the real one than the gap without."], "values": {"formation_energy_eV_per_atom": -0.567, "energy_above_hull_meV_per_atom": 52, "cohesive_energy_eV_per_atom": 3.26, "band_gap_eV": 1.58, "gap_is_direct": false, "least_direct_gap_eV": 1.64, "density_g_per_cm3": 5.33, "volume_Å3_per_atom": 29.81, "magnetic_order": "none", "formation_energy_with_spin_orbit_eV_per_atom": -0.565, "band_gap_with_spin_orbit_eV": 1.43, "least_direct_gap_with_spin_orbit_eV": 1.45, "dimensions_of_bonding": 3, "is_polar": true, "nearest_neighbours_Å": {"Al–S": 2.26, "Al–Te": 2.62, "Hg–S": 2.72}, "neighbours": {"Hg": "1 S at 2.72 Å and 3 Te (2 at 2.79 and 1 at 2.81 Å) [HgSTe₃ tetrahedron, angles 104 to 114°]", "Al1 and Al2": "1 S at 2.26 Å and 3 Te at 2.62 to 2.63 Å [AlSTe₃ tetrahedron, angles 100 to 121°]", "Te1, Te2 and Te3": "2 Al at 2.62 to 2.63 Å and 1 Hg at 2.79 to 2.81 Å", "S": "2 Al at 2.26 Å (112° apart) and 1 Hg at 2.72 Å"}, "shortest_distances_of_other_pairs_Å": {"Al–Al": 3.76}, "lowest_mixture_of_other_formulas": [{"formula": "HgAl2Te4", "space_group": "I-4", "share_of_atoms": 0.667, "formation_energy_eV_per_atom": -0.455, "structure_is_from": "the Materials Project"}, {"formula": "Al2S3", "space_group": "I4_1/amd", "share_of_atoms": 0.238, "formation_energy_eV_per_atom": -1.26, "structure_is_from": "the Materials Project"}, {"formula": "HgTe", "space_group": "F-43m", "share_of_atoms": 0.095, "formation_energy_eV_per_atom": -0.161, "structure_is_from": "the Materials Project"}], "energy_above_that_mixture_meV_per_atom": 52}, "structure": {"cell": {"a": 6.039, "b": 6.073, "c": 7.051, "alpha": 115.14, "beta": 113.33, "gamma": 91.8}, "sites": [["Hg", "1a", 0, 0, 0], ["Al", "1a", 0.2733, 0.729, 0.4911], ["Al", "1a", 0.4974, 0.4956, 0.029], ["Te", "1a", 0.1283, 0.5827, 0.733], ["Te", "1a", 0.6193, 0.1491, 0.7327], ["Te", "1a", 0.8824, 0.8821, 0.2996], ["S", "1a", 0.3891, 0.4085, 0.2664]], "relaxed_in": "r²SCAN+rVV10", "before_relaxation": {"source": "a calculated one from the Open Quantum Materials Database", "space_group": "P1", "cell": {"a": 6.126, "b": 6.192, "c": 7.146, "alpha": 115.59, "beta": 112.91, "gamma": 91.85}, "sites": [["Hg", "1a", 0, 0, 0], ["Al", "1a", 0.2717, 0.7303, 0.4911], ["Al", "1a", 0.4971, 0.4987, 0.028], ["Te", "1a", 0.1306, 0.5818, 0.7323], ["Te", "1a", 0.6187, 0.1467, 0.7347], ["Te", "1a", 0.8837, 0.881, 0.3003], ["S", "1a", 0.3859, 0.4147, 0.263]]}}, "notes_on_the_results": {"notes": ["Through its 3 Te and 1 S, Hg shares corners with 8 Al. Through its 3 Te and 1 S, each Al shares corners with 4 Hg and 4 Al (Al–S/Te–Al 108 to 112°).", "The formation energy is relative to solid Hg, fcc Al, trigonal Te and orthorhombic S₈.", "No moments survive from a start with parallel spins.", "The band gap is indirect, from a point near k = (0.03, −0.29, 0.4) to the zone-boundary point k = (0.5, 0.5, −0.5). The least direct gap lies at Γ. Here k is in the reciprocal axes of the conventional cell."], "on_the_method": {"known_error": "On compounds with a large volume per atom in our tests, it missed measured formation enthalpies by 0.06 eV per atom and volumes by 1.7% on average. Its competing phases and elements may have used any of our builds. Put on one zero, their energies agreed within 0.13 meV per atom in nine of ten, but about one magnetic run in fifty ended in another state."}}, "run_times": {"relaxation_and_ground_state": ["The learned potential PET-MAD, first guess at the structure, which DFT may not use (7 atoms): 13 s on 4 vCPUs (AMD EPYC).", "r²SCAN+rVV10 single point, 2 runs (7 atoms): 13 s (36 k-points) and 35 s (48 k-points, spin-polarised) on 4 vCPUs (Intel Xeon).", "r²SCAN+rVV10 single point (7 atoms, 180 k-points): 17 s on 16 vCPUs (Intel Xeon).", "r²SCAN+rVV10 relaxation (7 atoms, 48 k-points, 6 steps): 23 s on 16 vCPUs (Intel Xeon).", "r²SCAN+rVV10 single point with band energies (7 atoms, 4×4×4 k-mesh, bands at 197 k-points): 11 s on 16 vCPUs (Intel Xeon).", "r²SCAN+rVV10 single point with band energies, 2 runs (7 atoms, 4×4×4 k-mesh): 20 s (bands at 45 k-points) and 25 s (bands at 15 k-points) on 4 vCPUs (Intel Xeon).", "r²SCAN+rVV10+SOC single point with band energies, 2 runs (7 atoms, 36 k-points): 10 s (bands at 11 k-points) and 25 s (with a search for the band edges over many further k-points) on 16 vCPUs (Intel Xeon).", "Together these used 30 vCPU-minutes."]}}